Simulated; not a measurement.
{"material": "amorphous Lu₂Ti₂O₇ on GaN", "family": "amorphous insulators on GaN and silicon carbide", "design": {"channel": "GaN", "host": "Lu", "guest": "Ti", "share": 0.5, "nitrogen": 0}, "what": "one periodic stack of amorphous Lu₂Ti₂O₇ and GaN(0001), with two interfaces", "formula": "Ga120Lu20Ti20H18N120O79", "method": "Quenched from the melt with the learned potential PET-MAD, and partly relaxed in r²SCAN with the channel's inner planes held. The barriers use this stack's line-up, HSE06 edges for the channel, and dielectric-dependent PBE0 edges for the vibrating glass. The channel is two mirrored halves, whose backs are capped with hydrogen and face each other across a gap.", "check_against_measurements": {"summary": "Barriers for holes were compared with 18 photoemission values from three groups, mostly of simple oxides on GaN. A change of insulator within one group's values was 0.63 eV off, against 1.03 eV for predicting no change, but among the metal oxides alone it was hardly better than predicting no change. Barriers for electrons failed the same check (1.6 eV off, no better than no change), and oxynitrides, the interface's own dipole and the other properties are unchecked.", "properties": {"barrier for holes": {"bar": "missed, with an error in a change of 0.63 eV, where 0.5 was allowed and predicting no change gives 1.03", "least_change_taken_as_resolved": "0.65 eV"}}, "failed": {"barrier for electrons": "an error in a change of 1.63 eV, against a bar of 0.50 and 1.60 for predicting no change"}}, "known_limit": "Against 12 measured cases on GaN and SiC, ten of this method's conduction edges were within about 0.8 eV, as often high as low. MgO's was about 3 eV too low, and that of an oxide of Al and Ti 1.5 eV too high. So a change in the barrier for electrons between insulators was no better than predicting none.", "caveats": ["By our own rule, a cell is partly crystallised if its cations' strongest Bragg peak is over half a perfect crystal's. Glassy ones have 0.15 to 0.4 of it, and some lie between.", "The hybrid's gaps of these glasses can miss those of real films by about 2 eV either way. Silica's is 9.9 eV against a measured 8.9 (Afanas'ev and Stesmans, 2000), and MgO's barriers on GaN are 2.3 eV for holes and 0.1 for electrons, against a measured 1.2 and 2.8 (Supardan and colleagues, 2019)."], "against_photoemission": "This very pair wasn't compared. In the check's TiO₂ on GaN, the insulator's conduction edge over the channel's valence edge is 0.53 eV above one group's measured value, and the barrier for holes is 0.34 eV above one group's measured value. This design may miss by another amount.", "quench_ps": 13.8, "partly_crystallised": false, "strongest_bragg_peak_of_the_cations": 0.208, "barriers_ev": {"electrons": 1.147, "holes": 0.848}, "r2scan_gap_at_one_k_point_ev": 2.401, "largest_force_left_ev_angstrom": 0.107, "structure_from_learned_potential": {"lattice_angstrom": [[9.567, 5.524, 0.0], [-9.567, 5.524, 0.0], [0.0, 0.0, 45.196]], "sites_fractional": [["Ga", 0.9929, 0.4973, 0.6227], ["Ga", 0.1625, 0.8346, 0.6204], ["Ga", 0.99, 0.9984, 0.6198], ["Ga", 0.1636, 0.336, 0.6224], ["Ga", 0.3276, 0.6661, 0.6193], ["Ga", 0.3289, 0.165, 0.62], ["Ga", 0.4942, 0.4989, 0.6186], ["Ga", 0.66, 0.8343, 0.6184], ["Ga", 0.4948, 0.9999, 0.6207], ["Ga", 0.6617, 0.3324, 0.6205], ["Ga", 0.8293, 0.6644, 0.6204], ["Ga", 0.827, 0.1654, 0.6229], ["N", 0.1584, 0.6646, 0.6073], ["N", 0.3286, 0.9988, 0.606], ["N", 0.1611, 0.1671, 0.608], ["N", 0.3278, 0.4996, 0.6059], ["N", 0.4919, 0.8332, 0.6054], ["N", 0.496, 0.332, 0.6059], ["N", 0.6631, 0.6665, 0.6068], ["N", 0.827, 0.0025, 0.6056], ["N", 0.6626, 0.1661, 0.6072], ["N", 0.829, 0.4974, 0.6066], ["N", 0.9955, 0.8332, 0.6065], ["N", 0.9948, 0.3317, 0.6081], ["Ga", 0.165, 0.6661, 0.5637], ["Ga", 0.333, 0.9996, 0.5631], ["Ga", 0.166, 0.1672, 0.5638], ["Ga", 0.3321, 0.4997, 0.563], ["Ga", 0.4987, 0.8335, 0.5628], ["Ga", 0.5, 0.3329, 0.563], ["Ga", 0.6667, 0.6667, 0.5631], ["Ga", 0.8328, 0.0012, 0.563], ["Ga", 0.6667, 0.1664, 0.5638], ["Ga", 0.8333, 0.4994, 0.5635], ["Ga", 0.9997, 0.8334, 0.5633], ["Ga", 0.9991, 0.333, 0.5643], ["N", 0.0, 0.5, 0.5492], ["N", 0.1667, 0.8333, 0.5492], ["N", 0.0, 0.0, 0.5492], ["N", 0.1667, 0.3333, 0.5492], ["N", 0.3333, 0.6667, 0.5492], ["N", 0.3333, 0.1667, 0.5492], ["N", 0.5, 0.5, 0.5492], ["N", 0.6667, 0.8333, 0.5492], ["N", 0.5, 0.0, 0.5492], ["N", 0.6667, 0.3333, 0.5492], ["N", 0.8333, 0.6667, 0.5492], ["N", 0.8333, 0.1667, 0.5492], ["Ga", 0.0, 0.5, 0.5059], ["Ga", 0.1667, 0.8333, 0.5059], ["Ga", 0.0, 0.0, 0.5059], ["Ga", 0.1667, 0.3333, 0.5059], ["Ga", 0.3333, 0.6667, 0.5059], ["Ga", 0.3333, 0.1667, 0.5059], ["Ga", 0.5, 0.5, 0.5059], ["Ga", 0.6667, 0.8333, 0.5059], ["Ga", 0.5, 0.0, 0.5059], ["Ga", 0.6667, 0.3333, 0.5059], ["Ga", 0.8333, 0.6667, 0.5059], ["Ga", 0.8333, 0.1667, 0.5059], ["N", 0.1667, 0.6667, 0.4917], ["N", 0.3333, 1.0, 0.4917], ["N", 0.1667, 0.1667, 0.4917], ["N", 0.3333, 0.5, 0.4917], ["N", 0.5, 0.8333, 0.4917], ["N", 0.5, 0.3333, 0.4917], ["N", 0.6667, 0.6667, 0.4917], ["N", 0.8333, 1.0, 0.4917], ["N", 0.6667, 0.1667, 0.4917], ["N", 0.8333, 0.5, 0.4917], ["N", 0.0, 0.8333, 0.4917], ["N", 1.0, 0.3333, 0.4917], ["Ga", 0.1667, 0.6667, 0.4484], ["Ga", 0.3333, 1.0, 0.4484], ["Ga", 0.1667, 0.1667, 0.4484], ["Ga", 0.3333, 0.5, 0.4484], ["Ga", 0.5, 0.8333, 0.4484], ["Ga", 0.5, 0.3333, 0.4484], ["Ga", 0.6667, 0.6667, 0.4484], ["Ga", 0.8333, 1.0, 0.4484], ["Ga", 0.6667, 0.1667, 0.4484], ["Ga", 0.8333, 0.5, 0.4484], ["Ga", 0.0, 0.8333, 0.4484], ["Ga", 1.0, 0.3333, 0.4484], ["N", 0.0, 0.5, 0.4342], ["N", 0.1667, 0.8333, 0.4342], ["N", 0.0, 0.0, 0.4342], ["N", 0.1667, 0.3333, 0.4342], ["N", 0.3333, 0.6667, 0.4342], ["N", 0.3333, 0.1667, 0.4342], ["N", 0.5, 0.5, 0.4342], ["N", 0.6667, 0.8333, 0.4342], ["N", 0.5, 0.0, 0.4342], ["N", 0.6667, 0.3333, 0.4342], ["N", 0.8333, 0.6667, 0.4342], ["N", 0.8333, 0.1667, 0.4342], ["Ga", 0.0, 0.5, 0.3909], ["Ga", 0.1667, 0.8333, 0.3909], ["Ga", 0.0, 0.0, 0.3909], ["Ga", 0.1667, 0.3333, 0.3909], ["Ga", 0.3333, 0.6667, 0.3909], ["Ga", 0.3333, 0.1667, 0.3909], ["Ga", 0.5, 0.5, 0.3909], ["Ga", 0.6667, 0.8333, 0.3909], ["Ga", 0.5, 0.0, 0.3909], ["Ga", 0.6667, 0.3333, 0.3909], ["Ga", 0.8333, 0.6667, 0.3909], ["Ga", 0.8333, 0.1667, 0.3909], ["N", 0.1667, 0.6667, 0.3768], ["N", 0.3333, 1.0, 0.3768], ["N", 0.1667, 0.1667, 0.3768], ["N", 0.3333, 0.5, 0.3768], ["N", 0.5, 0.8333, 0.3768], ["N", 0.5, 0.3333, 0.3768], ["N", 0.6667, 0.6667, 0.3768], ["N", 0.8333, 1.0, 0.3768], ["N", 0.6667, 0.1667, 0.3768], ["N", 0.8333, 0.5, 0.3768], ["N", 0.0, 0.8333, 0.3768], ["N", 1.0, 0.3333, 0.3768], ["H", 0.3333, 1.0, 0.3542], ["H", 0.1667, 0.1667, 0.3542], ["H", 0.3333, 0.5, 0.3542], ["H", 0.5, 0.8333, 0.3542], ["H", 0.6667, 0.6667, 0.3542], ["H", 0.6667, 0.1667, 0.3542], ["H", 0.8333, 0.5, 0.3542], ["H", 0.0, 0.8333, 0.3542], ["H", 1.0, 0.3333, 0.3542], ["Ga", 0.001, 0.4997, 1.0], ["Ga", 0.1665, 0.8315, 0.9997], ["Ga", 0.0035, 0.9999, 0.0001], ["Ga", 0.1721, 0.333, 0.0016], ["Ga", 0.3346, 0.6669, 0.0007], ["Ga", 0.34, 0.1667, 0.9999], ["Ga", 0.5041, 0.5037, 0.9971], ["Ga", 0.672, 0.8341, 0.0008], ["Ga", 0.5039, 0.9977, 0.0003], ["Ga", 0.6671, 0.331, 0.9994], ["Ga", 0.8357, 0.6626, 0.0012], ["Ga", 0.8391, 0.1684, 0.001], ["N", 0.1658, 0.6657, 0.0142], ["N", 0.3362, 0.998, 0.0137], ["N", 0.1721, 0.1648, 0.0143], ["N", 0.3393, 0.5028, 0.0138], ["N", 0.5039, 0.833, 0.0145], ["N", 0.5041, 0.3372, 0.0133], ["N", 0.6691, 0.6653, 0.0139], ["N", 0.8385, 0.0012, 0.0147], ["N", 0.6682, 0.1658, 0.0136], ["N", 0.8331, 0.4948, 0.0146], ["N", 0.0011, 0.8311, 0.0141], ["N", 0.0051, 0.3358, 0.0145], ["Ga", 0.1663, 0.6665, 0.0574], ["Ga", 0.3336, 0.9998, 0.0572], ["Ga", 0.1674, 0.1661, 0.0575], ["Ga", 0.335, 0.5008, 0.0572], ["Ga", 0.5006, 0.8334, 0.0576], ["Ga", 0.5009, 0.3347, 0.0569], ["Ga", 0.6663, 0.6658, 0.0572], ["Ga", 0.8342, 0.0001, 0.0576], ["Ga", 0.6668, 0.1668, 0.0573], ["Ga", 0.8333, 0.4989, 0.0576], ["Ga", 0.0003, 0.8331, 0.0575], ["Ga", 0.0008, 0.334, 0.0576], ["N", 0.0, 0.5, 0.0716], ["N", 0.1667, 0.8333, 0.0716], ["N", 0.0, 0.0, 0.0716], ["N", 0.1667, 0.3333, 0.0716], ["N", 0.3333, 0.6667, 0.0716], ["N", 0.3333, 0.1667, 0.0716], ["N", 0.5, 0.5, 0.0716], ["N", 0.6667, 0.8333, 0.0716], ["N", 0.5, 0.0, 0.0716], ["N", 0.6667, 0.3333, 0.0716], ["N", 0.8333, 0.6667, 0.0716], ["N", 0.8333, 0.1667, 0.0716], ["Ga", 0.0, 0.5, 0.1149], ["Ga", 0.1667, 0.8333, 0.1149], ["Ga", 0.0, 0.0, 0.1149], ["Ga", 0.1667, 0.3333, 0.1149], ["Ga", 0.3333, 0.6667, 0.1149], ["Ga", 0.3333, 0.1667, 0.1149], ["Ga", 0.5, 0.5, 0.1149], ["Ga", 0.6667, 0.8333, 0.1149], ["Ga", 0.5, 0.0, 0.1149], ["Ga", 0.6667, 0.3333, 0.1149], ["Ga", 0.8333, 0.6667, 0.1149], ["Ga", 0.8333, 0.1667, 0.1149], ["N", 0.1667, 0.6667, 0.1291], ["N", 0.3333, 1.0, 0.1291], ["N", 0.1667, 0.1667, 0.1291], ["N", 0.3333, 0.5, 0.1291], ["N", 0.5, 0.8333, 0.1291], ["N", 0.5, 0.3333, 0.1291], ["N", 0.6667, 0.6667, 0.1291], ["N", 0.8333, 1.0, 0.1291], ["N", 0.6667, 0.1667, 0.1291], ["N", 0.8333, 0.5, 0.1291], ["N", 0.0, 0.8333, 0.1291], ["N", 1.0, 0.3333, 0.1291], ["Ga", 0.1667, 0.6667, 0.1724], ["Ga", 0.3333, 1.0, 0.1724], ["Ga", 0.1667, 0.1667, 0.1724], ["Ga", 0.3333, 0.5, 0.1724], ["Ga", 0.5, 0.8333, 0.1724], ["Ga", 0.5, 0.3333, 0.1724], ["Ga", 0.6667, 0.6667, 0.1724], ["Ga", 0.8333, 1.0, 0.1724], ["Ga", 0.6667, 0.1667, 0.1724], ["Ga", 0.8333, 0.5, 0.1724], ["Ga", 0.0, 0.8333, 0.1724], ["Ga", 1.0, 0.3333, 0.1724], ["N", 0.0, 0.5, 0.1866], ["N", 0.1667, 0.8333, 0.1866], ["N", 0.0, 0.0, 0.1866], ["N", 0.1667, 0.3333, 0.1866], ["N", 0.3333, 0.6667, 0.1866], ["N", 0.3333, 0.1667, 0.1866], ["N", 0.5, 0.5, 0.1866], ["N", 0.6667, 0.8333, 0.1866], ["N", 0.5, 0.0, 0.1866], ["N", 0.6667, 0.3333, 0.1866], ["N", 0.8333, 0.6667, 0.1866], ["N", 0.8333, 0.1667, 0.1866], ["Ga", 0.0, 0.5, 0.2299], ["Ga", 0.1667, 0.8333, 0.2299], ["Ga", 0.0, 0.0, 0.2299], ["Ga", 0.1667, 0.3333, 0.2299], ["Ga", 0.3333, 0.6667, 0.2299], ["Ga", 0.3333, 0.1667, 0.2299], ["Ga", 0.5, 0.5, 0.2299], ["Ga", 0.6667, 0.8333, 0.2299], ["Ga", 0.5, 0.0, 0.2299], ["Ga", 0.6667, 0.3333, 0.2299], ["Ga", 0.8333, 0.6667, 0.2299], ["Ga", 0.8333, 0.1667, 0.2299], ["N", 0.1667, 0.6667, 0.244], ["N", 0.3333, 1.0, 0.244], ["N", 0.1667, 0.1667, 0.244], ["N", 0.3333, 0.5, 0.244], ["N", 0.5, 0.8333, 0.244], ["N", 0.5, 0.3333, 0.244], ["N", 0.6667, 0.6667, 0.244], ["N", 0.8333, 1.0, 0.244], ["N", 0.6667, 0.1667, 0.244], ["N", 0.8333, 0.5, 0.244], ["N", 0.0, 0.8333, 0.244], ["N", 1.0, 0.3333, 0.244], ["H", 0.3333, 1.0, 0.2666], ["H", 0.1667, 0.1667, 0.2666], ["H", 0.3333, 0.5, 0.2666], ["H", 0.5, 0.8333, 0.2666], ["H", 0.6667, 0.6667, 0.2666], ["H", 0.6667, 0.1667, 0.2666], ["H", 0.8333, 0.5, 0.2666], ["H", 0.0, 0.8333, 0.2666], ["H", 1.0, 0.3333, 0.2666], ["O", 0.6365, 0.3483, 0.7649], ["O", 0.7437, 0.5409, 0.9086], ["O", 0.394, 0.1446, 0.8448], ["Ti", 0.1975, 0.4669, 0.8362], ["Lu", 0.3365, 0.3281, 0.9335], ["Ti", 0.8023, 0.2193, 0.8823], ["O", 0.1645, 0.847, 0.662], ["O", 0.6394, 0.4603, 0.8329], ["Ti", 0.6326, 0.0248, 0.7714], ["O", 0.9844, 0.4952, 0.6643], ["O", 0.7112, 0.722, 0.7839], ["O", 0.9965, 0.29, 0.8594], ["Lu", 0.6112, 0.7182, 0.741], ["Lu", 0.894, 0.1879, 0.8181], ["O", 0.9579, 0.9122, 0.7577], ["O", 0.4717, 0.2592, 0.9034], ["O", 0.645, 0.4753, 0.7053], ["Ti", 0.0989, 0.2147, 0.8795], ["O", 0.9153, 0.1486, 0.9051], ["O", 0.7357, 0.2758, 0.8513], ["O", 0.6454, 0.1277, 0.9076], ["O", 0.0184, 0.9874, 0.9597], ["O", 0.7958, 0.8249, 0.8406], ["O", 0.0738, 0.3923, 0.8052], ["Lu", 0.4083, 0.2902, 0.7521], ["O", 0.4617, 0.5182, 0.758], ["O", 0.8259, 0.6306, 0.9605], ["Lu", 0.6928, 0.681, 0.9336], ["Lu", 0.6497, 0.1611, 0.6944], ["Lu", 0.2043, 0.4555, 0.7639], ["O", 0.4641, 0.4687, 0.659], ["O", 0.9398, 0.9674, 0.6592], ["O", 0.3578, 0.3593, 0.7072], ["Ti", 0.3395, 0.8407, 0.9409], ["O", 0.4285, 0.321, 0.7988], ["O", 0.8718, 0.3882, 0.905], ["Lu", 0.3776, 0.788, 0.7998], ["Ti", 0.8143, 0.5098, 0.6892], ["Lu", 0.9921, 0.3231, 0.6968], ["O", 0.757, 0.2299, 0.7926], ["O", 0.852, 0.1726, 0.9607], ["O", 0.6876, 0.837, 0.9604], ["Ti", 0.307, 0.748, 0.8674], ["Ti", 0.3289, 0.4889, 0.6871], ["Lu", 0.9947, 0.8304, 0.8592], ["O", 0.0169, 0.8173, 0.805], ["O", 0.233, 0.3236, 0.8461], ["O", 0.4608, 0.1758, 0.7082], ["O", 0.3247, 0.6962, 0.9611], ["O", 0.4714, 0.6684, 0.7029], ["O", 0.1714, 0.3661, 0.6633], ["O", 0.1777, 0.8443, 0.9577], ["O", 0.8175, 0.1622, 0.6646], ["Ti", 0.8034, 0.973, 0.6856], ["Ti", 0.4921, 0.3419, 0.6832], ["O", 0.2851, 0.0784, 0.7747], ["O", 0.9775, 0.4874, 0.9585], ["Ti", 0.2953, 0.067, 0.8773], ["O", 0.9458, 0.1148, 0.7082], ["O", 0.196, 0.6702, 0.8286], ["O", 0.2215, 0.8765, 0.8667], ["O", 0.1746, 0.9673, 0.7124], ["Ti", 0.4884, 0.8279, 0.6841], ["Ti", 0.7953, 0.3446, 0.7595], ["O", 0.7892, 0.8273, 0.7074], ["Lu", 0.7204, 0.0055, 0.9326], ["Ti", 0.3203, 0.0081, 0.6876], ["Ti", 0.5008, 0.1618, 0.9302], ["Lu", 0.9888, 0.1261, 0.7542], ["O", 0.9838, 0.3204, 0.7479], ["O", 0.3755, 0.182, 0.9592], ["O", 0.8388, 0.65, 0.6608], ["O", 0.3349, 0.0019, 0.9163], ["O", 0.48, 0.8023, 0.847], ["Ti", 0.877, 0.8747, 0.7946], ["Ti", 0.0356, 0.6491, 0.8066], ["O", 0.2003, 0.2674, 0.7635], ["O", 0.3256, 0.6686, 0.6606], ["O", 0.5065, 0.9917, 0.9577], ["O", 0.2339, 0.5659, 0.8726], ["Lu", 0.5346, 0.5371, 0.8044], ["O", 0.9862, 0.8379, 0.907], ["O", 0.9486, 0.625, 0.8452], ["O", 0.5095, 0.5135, 0.9551], ["O", 0.1962, 0.5062, 0.7125], ["O", 0.1906, 0.3526, 0.9043], ["O", 0.7547, 0.049, 0.855], ["O", 0.345, 0.1601, 0.6606], ["O", 0.6398, 0.8539, 0.6579], ["Lu", 0.0219, 0.336, 0.9357], ["O", 0.5225, 0.8296, 0.7635], ["O", 0.6689, 0.325, 0.9561], ["O", 0.1288, 0.0582, 0.8582], ["O", 0.6547, 0.3367, 0.6621], ["O", 0.0056, 0.0758, 0.8061], ["Lu", 0.9751, 0.835, 0.6888], ["O", 0.346, 0.8573, 0.7045], ["Ti", 0.818, 0.4778, 0.9385], ["Lu", 0.1584, 0.6668, 0.6897], ["Lu", 0.2314, 0.162, 0.8141], ["O", 0.3771, 0.7975, 0.9049], ["O", 0.8208, 0.3647, 0.7114], ["Lu", 0.1431, 0.8916, 0.7587], ["O", 0.6386, 0.9568, 0.7059], ["O", 0.1888, 0.1217, 0.909], ["O", 0.4854, 0.9996, 0.6621], ["O", 0.1813, 0.3318, 0.9614], ["O", 0.3466, 0.5619, 0.8082], ["O", 0.9685, 0.6531, 0.7098], ["O", 0.5063, 0.0138, 0.7989], ["Lu", 0.5759, 0.2512, 0.8138], ["Lu", 0.7694, 0.4731, 0.8661], ["O", 0.7891, 0.0101, 0.7814], ["Ti", 0.1136, 0.9537, 0.9327], ["Ti", 0.6716, 0.8652, 0.8602], ["O", 0.9164, 0.5159, 0.782], ["O", 0.1875, 0.7356, 0.7755], ["O", 0.6808, 0.8275, 0.8988], ["O", 0.6719, 0.1461, 0.7414]]}, "structure_after_r2scan": {"lattice_angstrom": [[9.567, 5.524, 0.0], [-9.567, 5.524, 0.0], [0.0, 0.0, 45.196]], "sites_fractional": [["Ga", 0.9933, 0.4965, 0.6229], ["Ga", 0.1627, 0.834, 0.6205], ["Ga", 0.9901, 0.9968, 0.6199], ["Ga", 0.1639, 0.3354, 0.6225], ["Ga", 0.3282, 0.6656, 0.6195], ["Ga", 0.3295, 0.1644, 0.6202], ["Ga", 0.4948, 0.4982, 0.6189], ["Ga", 0.6605, 0.8338, 0.6185], ["Ga", 0.4951, 0.9993, 0.6209], ["Ga", 0.6623, 0.3319, 0.6206], ["Ga", 0.8302, 0.6639, 0.6207], ["Ga", 0.8275, 0.1649, 0.6229], ["N", 0.1592, 0.6642, 0.6073], ["N", 0.3292, 0.9984, 0.6061], ["N", 0.1614, 0.1663, 0.6081], ["N", 0.3285, 0.4991, 0.606], ["N", 0.4925, 0.8329, 0.6055], ["N", 0.4965, 0.3317, 0.606], ["N", 0.6638, 0.6661, 0.6069], ["N", 0.8274, 0.0019, 0.6057], ["N", 0.6629, 0.1656, 0.6073], ["N", 0.8295, 0.4969, 0.6067], ["N", 0.9959, 0.8323, 0.6064], ["N", 0.9953, 0.3313, 0.6081], ["Ga", 0.165, 0.666, 0.5638], ["Ga", 0.3331, 0.9996, 0.5633], ["Ga", 0.166, 0.1672, 0.564], ["Ga", 0.3322, 0.4996, 0.5631], ["Ga", 0.4987, 0.8336, 0.5629], ["Ga", 0.5, 0.3329, 0.5631], ["Ga", 0.6668, 0.6667, 0.5633], ["Ga", 0.8329, 0.0013, 0.5631], ["Ga", 0.6667, 0.1664, 0.5639], ["Ga", 0.8333, 0.4994, 0.5636], ["Ga", 0.9997, 0.8332, 0.5634], ["Ga", 0.9992, 0.333, 0.5644], ["N", 0.0, 0.5, 0.5492], ["N", 0.1667, 0.8333, 0.5492], ["N", 0.0, 0.0, 0.5492], ["N", 0.1667, 0.3333, 0.5492], ["N", 0.3333, 0.6667, 0.5492], ["N", 0.3333, 0.1667, 0.5492], ["N", 0.5, 0.5, 0.5492], ["N", 0.6667, 0.8333, 0.5492], ["N", 0.5, 0.0, 0.5492], ["N", 0.6667, 0.3333, 0.5492], ["N", 0.8333, 0.6667, 0.5492], ["N", 0.8333, 0.1667, 0.5492], ["Ga", 0.0, 0.5, 0.5059], ["Ga", 0.1667, 0.8333, 0.5059], ["Ga", 0.0, 0.0, 0.5059], ["Ga", 0.1667, 0.3333, 0.5059], ["Ga", 0.3333, 0.6667, 0.5059], ["Ga", 0.3333, 0.1667, 0.5059], ["Ga", 0.5, 0.5, 0.5059], ["Ga", 0.6667, 0.8333, 0.5059], ["Ga", 0.5, 0.0, 0.5059], ["Ga", 0.6667, 0.3333, 0.5059], ["Ga", 0.8333, 0.6667, 0.5059], ["Ga", 0.8333, 0.1667, 0.5059], ["N", 0.1667, 0.6667, 0.4917], ["N", 0.3333, 1.0, 0.4917], ["N", 0.1667, 0.1667, 0.4917], ["N", 0.3333, 0.5, 0.4917], ["N", 0.5, 0.8333, 0.4917], ["N", 0.5, 0.3333, 0.4917], ["N", 0.6667, 0.6667, 0.4917], ["N", 0.8333, 1.0, 0.4917], ["N", 0.6667, 0.1667, 0.4917], ["N", 0.8333, 0.5, 0.4917], ["N", 0.0, 0.8333, 0.4917], ["N", 1.0, 0.3333, 0.4917], ["Ga", 0.1667, 0.6667, 0.4484], ["Ga", 0.3333, 1.0, 0.4484], ["Ga", 0.1667, 0.1667, 0.4484], ["Ga", 0.3333, 0.5, 0.4484], ["Ga", 0.5, 0.8333, 0.4484], ["Ga", 0.5, 0.3333, 0.4484], ["Ga", 0.6667, 0.6667, 0.4484], ["Ga", 0.8333, 1.0, 0.4484], ["Ga", 0.6667, 0.1667, 0.4484], ["Ga", 0.8333, 0.5, 0.4484], ["Ga", 0.0, 0.8333, 0.4484], ["Ga", 1.0, 0.3333, 0.4484], ["N", 0.0, 0.5, 0.4342], ["N", 0.1667, 0.8333, 0.4342], ["N", 0.0, 0.0, 0.4342], ["N", 0.1667, 0.3333, 0.4342], ["N", 0.3333, 0.6667, 0.4342], ["N", 0.3333, 0.1667, 0.4342], ["N", 0.5, 0.5, 0.4342], ["N", 0.6667, 0.8333, 0.4342], ["N", 0.5, 0.0, 0.4342], ["N", 0.6667, 0.3333, 0.4342], ["N", 0.8333, 0.6667, 0.4342], ["N", 0.8333, 0.1667, 0.4342], ["Ga", 0.0, 0.5, 0.3909], ["Ga", 0.1667, 0.8333, 0.3909], ["Ga", 0.0, 0.0, 0.3909], ["Ga", 0.1667, 0.3333, 0.3909], ["Ga", 0.3333, 0.6667, 0.3909], ["Ga", 0.3333, 0.1667, 0.3909], ["Ga", 0.5, 0.5, 0.3909], ["Ga", 0.6667, 0.8333, 0.3909], ["Ga", 0.5, 0.0, 0.3909], ["Ga", 0.6667, 0.3333, 0.3909], ["Ga", 0.8333, 0.6667, 0.3909], ["Ga", 0.8333, 0.1667, 0.3909], ["N", 0.1667, 0.6667, 0.3768], ["N", 0.3333, 1.0, 0.3768], ["N", 0.1667, 0.1667, 0.3768], ["N", 0.3333, 0.5, 0.3768], ["N", 0.5, 0.8333, 0.3768], ["N", 0.5, 0.3333, 0.3768], ["N", 0.6667, 0.6667, 0.3768], ["N", 0.8333, 1.0, 0.3768], ["N", 0.6667, 0.1667, 0.3768], ["N", 0.8333, 0.5, 0.3768], ["N", 0.0, 0.8333, 0.3768], ["N", 1.0, 0.3333, 0.3768], ["H", 0.3333, 1.0, 0.3542], ["H", 0.1667, 0.1667, 0.3542], ["H", 0.3333, 0.5, 0.3542], ["H", 0.5, 0.8333, 0.3542], ["H", 0.6667, 0.6667, 0.3542], ["H", 0.6667, 0.1667, 0.3542], ["H", 0.8333, 0.5, 0.3542], ["H", 0.0, 0.8333, 0.3542], ["H", 1.0, 0.3333, 0.3542], ["Ga", 0.0018, 0.5002, 0.0001], ["Ga", 0.1688, 0.8333, 0.9995], ["Ga", 0.0057, 0.0011, 0.9996], ["Ga", 0.1727, 0.3334, 0.0016], ["Ga", 0.336, 0.6682, 0.0006], ["Ga", 0.3396, 0.1666, 0.9994], ["Ga", 0.5044, 0.5035, 0.9975], ["Ga", 0.6735, 0.8345, 0.0008], ["Ga", 0.5049, 0.9986, 0.0002], ["Ga", 0.6685, 0.332, 0.9993], ["Ga", 0.8365, 0.6633, 0.0012], ["Ga", 0.8392, 0.1679, 0.0012], ["N", 0.167, 0.6668, 0.0141], ["N", 0.3377, 0.9991, 0.0138], ["N", 0.1731, 0.1658, 0.0145], ["N", 0.34, 0.5038, 0.0139], ["N", 0.5057, 0.8341, 0.0145], ["N", 0.5047, 0.3369, 0.0132], ["N", 0.6699, 0.6654, 0.014], ["N", 0.8403, 0.0015, 0.0147], ["N", 0.6691, 0.1667, 0.0138], ["N", 0.8342, 0.4955, 0.0147], ["N", 0.0027, 0.8319, 0.0139], ["N", 0.0055, 0.3361, 0.0146], ["Ga", 0.1663, 0.6667, 0.0573], ["Ga", 0.3338, 0.0, 0.0571], ["Ga", 0.1675, 0.1662, 0.0574], ["Ga", 0.335, 0.5009, 0.0571], ["Ga", 0.5009, 0.8337, 0.0575], ["Ga", 0.5007, 0.3344, 0.0567], ["Ga", 0.6664, 0.6659, 0.0572], ["Ga", 0.8346, 0.0001, 0.0575], ["Ga", 0.6667, 0.1669, 0.0573], ["Ga", 0.8332, 0.499, 0.0575], ["Ga", 0.0005, 0.8333, 0.0572], ["Ga", 0.0009, 0.3341, 0.0575], ["N", 0.0, 0.5, 0.0716], ["N", 0.1667, 0.8333, 0.0716], ["N", 0.0, 0.0, 0.0716], ["N", 0.1667, 0.3333, 0.0716], ["N", 0.3333, 0.6667, 0.0716], ["N", 0.3333, 0.1667, 0.0716], ["N", 0.5, 0.5, 0.0716], ["N", 0.6667, 0.8333, 0.0716], ["N", 0.5, 0.0, 0.0716], ["N", 0.6667, 0.3333, 0.0716], ["N", 0.8333, 0.6667, 0.0716], ["N", 0.8333, 0.1667, 0.0716], ["Ga", 0.0, 0.5, 0.1149], ["Ga", 0.1667, 0.8333, 0.1149], ["Ga", 0.0, 0.0, 0.1149], ["Ga", 0.1667, 0.3333, 0.1149], ["Ga", 0.3333, 0.6667, 0.1149], ["Ga", 0.3333, 0.1667, 0.1149], ["Ga", 0.5, 0.5, 0.1149], ["Ga", 0.6667, 0.8333, 0.1149], ["Ga", 0.5, 0.0, 0.1149], ["Ga", 0.6667, 0.3333, 0.1149], ["Ga", 0.8333, 0.6667, 0.1149], ["Ga", 0.8333, 0.1667, 0.1149], ["N", 0.1667, 0.6667, 0.1291], ["N", 0.3333, 1.0, 0.1291], ["N", 0.1667, 0.1667, 0.1291], ["N", 0.3333, 0.5, 0.1291], ["N", 0.5, 0.8333, 0.1291], ["N", 0.5, 0.3333, 0.1291], ["N", 0.6667, 0.6667, 0.1291], ["N", 0.8333, 1.0, 0.1291], ["N", 0.6667, 0.1667, 0.1291], ["N", 0.8333, 0.5, 0.1291], ["N", 0.0, 0.8333, 0.1291], ["N", 1.0, 0.3333, 0.1291], ["Ga", 0.1667, 0.6667, 0.1724], ["Ga", 0.3333, 1.0, 0.1724], ["Ga", 0.1667, 0.1667, 0.1724], ["Ga", 0.3333, 0.5, 0.1724], ["Ga", 0.5, 0.8333, 0.1724], ["Ga", 0.5, 0.3333, 0.1724], ["Ga", 0.6667, 0.6667, 0.1724], ["Ga", 0.8333, 1.0, 0.1724], ["Ga", 0.6667, 0.1667, 0.1724], ["Ga", 0.8333, 0.5, 0.1724], ["Ga", 0.0, 0.8333, 0.1724], ["Ga", 1.0, 0.3333, 0.1724], ["N", 0.0, 0.5, 0.1866], ["N", 0.1667, 0.8333, 0.1866], ["N", 0.0, 0.0, 0.1866], ["N", 0.1667, 0.3333, 0.1866], ["N", 0.3333, 0.6667, 0.1866], ["N", 0.3333, 0.1667, 0.1866], ["N", 0.5, 0.5, 0.1866], ["N", 0.6667, 0.8333, 0.1866], ["N", 0.5, 0.0, 0.1866], ["N", 0.6667, 0.3333, 0.1866], ["N", 0.8333, 0.6667, 0.1866], ["N", 0.8333, 0.1667, 0.1866], ["Ga", 0.0, 0.5, 0.2299], ["Ga", 0.1667, 0.8333, 0.2299], ["Ga", 0.0, 0.0, 0.2299], ["Ga", 0.1667, 0.3333, 0.2299], ["Ga", 0.3333, 0.6667, 0.2299], ["Ga", 0.3333, 0.1667, 0.2299], ["Ga", 0.5, 0.5, 0.2299], ["Ga", 0.6667, 0.8333, 0.2299], ["Ga", 0.5, 0.0, 0.2299], ["Ga", 0.6667, 0.3333, 0.2299], ["Ga", 0.8333, 0.6667, 0.2299], ["Ga", 0.8333, 0.1667, 0.2299], ["N", 0.1667, 0.6667, 0.244], ["N", 0.3333, 1.0, 0.244], ["N", 0.1667, 0.1667, 0.244], ["N", 0.3333, 0.5, 0.244], ["N", 0.5, 0.8333, 0.244], ["N", 0.5, 0.3333, 0.244], ["N", 0.6667, 0.6667, 0.244], ["N", 0.8333, 1.0, 0.244], ["N", 0.6667, 0.1667, 0.244], ["N", 0.8333, 0.5, 0.244], ["N", 0.0, 0.8333, 0.244], ["N", 1.0, 0.3333, 0.244], ["H", 0.3333, 1.0, 0.2666], ["H", 0.1667, 0.1667, 0.2666], ["H", 0.3333, 0.5, 0.2666], ["H", 0.5, 0.8333, 0.2666], ["H", 0.6667, 0.6667, 0.2666], ["H", 0.6667, 0.1667, 0.2666], ["H", 0.8333, 0.5, 0.2666], ["H", 0.0, 0.8333, 0.2666], ["H", 1.0, 0.3333, 0.2666], ["O", 0.6391, 0.3472, 0.7652], ["O", 0.7616, 0.5554, 0.9079], ["O", 0.3965, 0.1404, 0.845], ["Ti", 0.2032, 0.4679, 0.8351], ["Lu", 0.337, 0.3282, 0.9333], ["Ti", 0.8073, 0.2176, 0.8819], ["O", 0.1652, 0.8455, 0.662], ["O", 0.6409, 0.4559, 0.8331], ["Ti", 0.6343, 0.0212, 0.771], ["O", 0.9863, 0.494, 0.6643], ["O", 0.7156, 0.7204, 0.7836], ["O", 0.9939, 0.2862, 0.8597], ["Lu", 0.6133, 0.7151, 0.741], ["Lu", 0.8952, 0.184, 0.818], ["O", 0.9638, 0.9089, 0.7571], ["O", 0.4976, 0.2887, 0.9068], ["O", 0.6471, 0.4729, 0.7053], ["Ti", 0.1053, 0.2161, 0.8789], ["O", 0.9106, 0.1437, 0.9055], ["O", 0.7355, 0.2701, 0.8509], ["O", 0.6452, 0.129, 0.9078], ["O", 0.0327, 0.9959, 0.9597], ["O", 0.7968, 0.8177, 0.8413], ["O", 0.0778, 0.385, 0.8047], ["Lu", 0.4108, 0.2862, 0.7518], ["O", 0.4639, 0.5143, 0.7579], ["O", 0.8249, 0.6305, 0.9608], ["Lu", 0.6894, 0.6768, 0.9337], ["Lu", 0.6503, 0.1595, 0.6943], ["Lu", 0.2084, 0.4503, 0.7634], ["O", 0.466, 0.469, 0.6592], ["O", 0.9396, 0.9622, 0.6591], ["O", 0.3594, 0.358, 0.7071], ["Ti", 0.3448, 0.8445, 0.9406], ["O", 0.4309, 0.3174, 0.7989], ["O", 0.872, 0.3854, 0.9053], ["Lu", 0.3825, 0.7842, 0.8002], ["Ti", 0.8165, 0.5077, 0.6893], ["Lu", 0.9943, 0.3205, 0.6965], ["O", 0.7594, 0.2267, 0.7923], ["O", 0.8496, 0.1691, 0.9611], ["O", 0.6926, 0.8371, 0.9606], ["Ti", 0.312, 0.7412, 0.8674], ["Ti", 0.3315, 0.4882, 0.6869], ["Lu", 0.991, 0.82, 0.8595], ["O", 0.0177, 0.8113, 0.805], ["O", 0.2303, 0.3158, 0.8466], ["O", 0.4623, 0.1739, 0.7082], ["O", 0.3305, 0.7012, 0.9611], ["O", 0.4729, 0.6668, 0.7031], ["O", 0.172, 0.365, 0.6632], ["O", 0.188, 0.8515, 0.958], ["O", 0.8183, 0.1605, 0.6645], ["Ti", 0.8043, 0.9704, 0.6855], ["Ti", 0.4935, 0.3404, 0.6833], ["O", 0.2884, 0.0735, 0.7748], ["O", 0.9791, 0.4876, 0.9587], ["Ti", 0.286, 0.0484, 0.875], ["O", 0.9484, 0.1115, 0.7076], ["O", 0.1962, 0.6553, 0.8289], ["O", 0.2227, 0.8637, 0.8645], ["O", 0.1766, 0.9645, 0.7125], ["Ti", 0.4901, 0.8261, 0.6843], ["Ti", 0.7955, 0.3405, 0.7592], ["O", 0.79, 0.8251, 0.7074], ["Lu", 0.7182, 0.0036, 0.9324], ["Ti", 0.3216, 0.0065, 0.6873], ["Ti", 0.5118, 0.1707, 0.9291], ["Lu", 0.9895, 0.1211, 0.7535], ["O", 0.9879, 0.3161, 0.7472], ["O", 0.3666, 0.1764, 0.9588], ["O", 0.8419, 0.6491, 0.661], ["O", 0.3413, 0.0093, 0.9147], ["O", 0.4839, 0.7976, 0.8468], ["Ti", 0.8842, 0.8708, 0.7941], ["Ti", 0.0377, 0.6427, 0.8067], ["O", 0.202, 0.261, 0.7639], ["O", 0.3274, 0.6672, 0.6606], ["O", 0.5106, 0.9931, 0.9579], ["O", 0.2474, 0.5606, 0.8725], ["Lu", 0.5407, 0.5339, 0.8041], ["O", 0.0148, 0.8488, 0.9066], ["O", 0.9495, 0.6168, 0.8452], ["O", 0.5094, 0.5123, 0.9557], ["O", 0.1979, 0.505, 0.7123], ["O", 0.1865, 0.3511, 0.9048], ["O", 0.7565, 0.0441, 0.8549], ["O", 0.3475, 0.1598, 0.6606], ["O", 0.6404, 0.8528, 0.6579], ["Lu", 0.0177, 0.3299, 0.9358], ["O", 0.5232, 0.825, 0.7637], ["O", 0.6733, 0.3281, 0.9565], ["O", 0.1256, 0.0442, 0.8565], ["O", 0.6561, 0.335, 0.6622], ["O", 0.0046, 0.0692, 0.8058], ["Lu", 0.9763, 0.8329, 0.6894], ["O", 0.3465, 0.8545, 0.7046], ["Ti", 0.8232, 0.4808, 0.9382], ["Lu", 0.1601, 0.665, 0.6898], ["Lu", 0.2318, 0.1576, 0.8135], ["O", 0.3796, 0.7983, 0.9046], ["O", 0.8227, 0.3618, 0.7113], ["Lu", 0.1478, 0.8873, 0.7586], ["O", 0.6403, 0.9555, 0.7061], ["O", 0.2, 0.13, 0.9067], ["O", 0.4856, 0.998, 0.6622], ["O", 0.1816, 0.3331, 0.9616], ["O", 0.3523, 0.5579, 0.8081], ["O", 0.9707, 0.6512, 0.71], ["O", 0.5104, 0.0092, 0.7994], ["Lu", 0.5776, 0.2452, 0.8138], ["Lu", 0.7694, 0.4665, 0.8664], ["O", 0.7912, 0.0079, 0.7802], ["Ti", 0.1343, 0.9685, 0.9327], ["Ti", 0.675, 0.861, 0.8603], ["O", 0.92, 0.5113, 0.7819], ["O", 0.1917, 0.7334, 0.7767], ["O", 0.6829, 0.826, 0.8992], ["O", 0.6706, 0.1444, 0.7413]]}, "definitions": "The barrier for holes is the channel's valence edge less the insulator's, and that for electrons is the insulator's conduction edge less the channel's. By our own rule, the glass's valence edge passes over one filled level for every 20 anions, which in oxides usually puts it 0.2 to 0.7 eV under the highest, and with nitrogen can put it further. Its conduction edge passes over up to as many empty levels that are spread over fewer than ten atoms.", "run_times": ["r²SCAN and HSE06 on the channel's crystal (4 atoms): 11 s on 16 vCPUs (Intel Xeon).", "melt, quench and vibrations of the glass with PET-MAD, 6 runs (99 atoms): 844 to 4,492 s each on 4 vCPUs (AMD EPYC, Intel Xeon).", "r²SCAN relaxation of the glass in the DFT code, 6 runs (99 atoms): 146 to 550 s each on 16 vCPUs (AMD EPYC, Intel Xeon).", "levels of the glass in the DFT code, once with HSE06 and twice with dielectric-dependent PBE0, 6 runs (99 atoms): 419 to 1,345 s each on 16 vCPUs (AMD EPYC, Intel Xeon).", "melt and quench of the insulator on the channel with PET-MAD, 10 runs (287 atoms): 708 to 1,619 s each on 16 vCPUs (AMD EPYC, Intel Xeon).", "r²SCAN relaxation of the stack in the DFT code, 10 runs (377 atoms): 442 to 750 s each on 16 vCPUs (AMD EPYC, Intel Xeon)."]}